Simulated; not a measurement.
{"formula": "La4Se5S", "space_group": "Immm", "property": "electric field gradients and quadrupole couplings", "method": {"name": "r²SCAN+rVV10", "program": "dft", "known_error": "In our tests on 74 crystals, 83 quadrupole couplings of various elements lay typically 10% from the measured ones, and within 25% four times in five, though small ones can be far off."}, "notes": ["The gradients are for atoms at rest. Vzz is the tensor's principal value of largest size. A coupling is the size of eQVzz/h, for the isotope's tabulated quadrupole moment Q (Stone, IAEA, INDC(NDS)-0833, 2021). A site's number counts its element's sites in the structure's order."], "caution": "Some of these results are doubtful; see the notes after them.", "values": {"sites": {"La1": {"Vzz_1e21_V_per_m2": -6.71, "asymmetry": 0.93, "Vzz_axis": "along c (towards a neighbouring Se)", "isotope": "139La", "quadrupole_coupling_size_MHz": 33.4, "highest_NQR_line_MHz": 6.49}, "La2": {"Vzz_1e21_V_per_m2": 11.2, "asymmetry": 0.79, "Vzz_axis": "along c", "isotope": "139La", "quadrupole_coupling_size_MHz": 55.6, "highest_NQR_line_MHz": 11.1}, "Se1": {"Vzz_1e21_V_per_m2": -4.79, "asymmetry": 0.78}, "Se2": {"Vzz_1e21_V_per_m2": 2.03, "asymmetry": 0.84}, "S": {"Vzz_1e21_V_per_m2": -1.58, "asymmetry": 0.42, "isotope": "33S", "quadrupole_coupling_size_MHz": 2.66, "highest_NQR_line_MHz": 1.37}}}, "structure": {"cell": {"a": 4.348, "b": 8.082, "c": 17.725}, "sites": [["La", "4g", 0, 0.252, 0], ["La", "4i", 0, 0, 0.2894], ["Se", "2b", 0, 0.5, 0.5], ["Se", "8l", 0, 0.2596, 0.1653], ["S", "2c", 0.5, 0.5, 0]], "relaxed_in": "r²SCAN+rVV10", "starting_structure": "a calculated one from the Alexandria database"}, "ground_state": {"method": "r²SCAN+rVV10", "program": "dft", "energy_above_hull_meV_per_atom": 116, "magnetic_order": "none"}, "notes_on_the_results": {"notes": ["Where the asymmetry is near 1, Vzz's sign and axis say little.", "The remaining notes are on the crystal's structure and ground state.", "At its size, the gap in r²SCAN+rVV10 is typically 20 to 40% too narrow, by our tests, and can be under half the real one."]}, "run_times": {"this_property": ["r²SCAN+rVV10 single point with electric field gradients (10 atoms, 135 k-points): 27 s on 4 vCPUs (AMD EPYC)."]}}